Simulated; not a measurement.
{"formula": "CaHfAu4", "space_group": "P4/mmm", "property": "relaxed structure and formation energy", "method": {"name": "r²SCAN", "program": "our DFT code", "known_error": "On alloys and other crystals with few anions or none in our tests, it missed measured formation enthalpies by 0.05 eV per atom and volumes by 1.5% on average. Its competing phases and elements may have used any of our builds. Put on one zero, their energies agreed within 0.13 meV per atom in nine of ten, but about one magnetic run in fifty ended in another state."}, "notes": ["A learned potential took the relaxation's first steps, and DFT finished it. No distortion of lower symmetry was looked for, except any that an order of spins or orbitals brings, so the crystal may be unstable against one.", "The values with spin–orbit coupling rest on a further run, with no atom moved. All the others leave it out. In our tests on six compounds, our DFT code and VASP differed by 0.01 eV per atom on average in the coupling's effect on the formation energy.", "The hull is built from a list of measured and predicted phases of these elements, in the same method. Most of those were relaxed by a learned potential and then loosely by DFT, which in a few left the potential's cell as it was.", "In our tests the cohesive energies of 22 transition metals missed by 0.4 eV per atom on average, and a compound carries its elements' errors in proportion.", "The states at the Fermi level are averaged over about 0.1 eV.", "A label such as Au1 counts that element's sites, in the structure's order.", "The formation energy is relative to fcc Ca, hcp Hf and fcc Au.", "Our list of phases has no other structure of this formula, so none was compared."], "structure": {"cell": {"a": 3.621, "c": 8.943}, "sites": [["Ca", "1a", 0, 0, 0], ["Hf", "1d", 0.5, 0.5, 0.5], ["Au", "2g", 0, 0, 0.3425], ["Au", "2h", 0.5, 0.5, 0.177]], "relaxed_in": "r²SCAN", "before_relaxation": {"source": "a calculated one from the Alexandria database", "space_group": "P4/mmm", "cell": {"a": 3.643, "c": 9.041}, "sites": [["Ca", "1a", 0, 0, 0], ["Hf", "1d", 0.5, 0.5, 0.5], ["Au", "2g", 0, 0, 0.3431], ["Au", "2h", 0.5, 0.5, 0.1768]]}}, "values": {"formation_energy_eV_per_atom": -0.63, "energy_above_hull_meV_per_atom": 50, "cohesive_energy_eV_per_atom": 4.32, "band_gap_eV": 0.0, "states_at_fermi_level_per_eV_per_atom": 0.35, "unenhanced_sommerfeld_coefficient_mJ_per_K2_per_mol_of_atoms": 0.82, "density_g_per_cm3": 14.26, "volume_Å3_per_atom": 19.54, "magnetic_order": "none", "formation_energy_with_spin_orbit_eV_per_atom": -0.641, "band_gap_with_spin_orbit_eV": 0.0, "states_at_fermi_level_with_spin_orbit_per_eV_per_atom": 0.35, "dimensions_of_bonding": 3, "is_polar": false, "nearest_neighbours_Å": {"Au–Au": 2.82, "Hf–Au": 2.89, "Ca–Au": 3.01}, "neighbours": {"Ca": "10 Au (8 at 3.01 and 2 at 3.06 Å)", "Hf": "10 Au (2 at 2.89 and 8 at 2.92 Å) and 4 Hf at 3.62 Å", "Au1": "5 Au (1 at 2.82 and 4 at 2.96 Å), 4 Hf at 2.92 Å and 1 Ca at 3.06 Å", "Au2": "1 Hf at 2.89 Å, 5 Au (4 at 2.96 and 1 at 3.17 Å) and 4 Ca at 3.01 Å"}, "shortest_distances_of_other_pairs_Å": {"Ca–Ca": 3.62}, "lowest_mixture_of_other_formulas": [{"formula": "CaAu2", "space_group": "Imma", "share_of_atoms": 0.5, "formation_energy_eV_per_atom": -0.763, "structure_is_from": "the Materials Project"}, {"formula": "HfAu2", "space_group": "I4/mmm", "share_of_atoms": 0.5, "formation_energy_eV_per_atom": -0.596, "structure_is_from": "the Materials Project"}], "energy_above_that_mixture_meV_per_atom": 50}, "notes_on_the_results": {"notes": ["No lower state came from starting with parallel or opposed spins."]}, "run_times": {"relaxation_and_ground_state": ["The learned potential PET-MAD, first guess at the structure, which DFT may not use (6 atoms): 14 s on 4 vCPUs (AMD EPYC).", "Our DFT code, r²SCAN single point, 10 runs: from 8 s (6 atoms, 256 k-points, light settings) to 25 s (12 atoms, 128 k-points, spin-polarised, light settings) on 4 vCPUs (AMD EPYC), summing to 2.6 min.", "Our DFT code, r²SCAN relaxation (6 atoms, 300 k-points, 5 steps): 17 s on 4 vCPUs (AMD EPYC).", "Our DFT code, r²SCAN single point with band energies (6 atoms, 384 k-points, bands at 178 k-points): 19 s on 4 vCPUs (AMD EPYC).", "Our DFT code, r²SCAN single point with density of states (6 atoms, 144 k-points, 1,152-point k-mesh for the density of states): 16 s on 4 vCPUs (AMD EPYC).", "Our DFT code, r²SCAN+SOC single point with density of states (6 atoms, 144 k-points, 1,152-point k-mesh for the density of states): 15 s on 16 vCPUs (AMD EPYC).", "Together these used 19 vCPU-minutes."]}}